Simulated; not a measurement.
{"formula": "Ba3Hf2TiO9", "space_group": "P-3m1", "property": "effective masses", "method": {"name": "r²SCAN without spin–orbit coupling or phonons, as the bare bands' conductivity masses, averaged over each edge's carriers at 300 K", "program": "The DFT code and BoltzTraP2 26.3.1", "known_error": "In our tests against HSE06 with spin–orbit coupling, r²SCAN's mean masses were 8% off for the electrons of 12 semiconductors and 13% off for the holes of nine, which were mostly too light."}, "notes": ["A carrier's mass is the harmonic mean over directions.", "The distance to the next band is the least at one k-point, among the states within 0.1 eV of the edge.", "The remaining notes are on the crystal's structure and ground state.", "In a wide-gap oxide of Ti, V, Nb, Ta, Mo or W, the gap in r²SCAN is typically 0 to 15% below the measured edge of absorption, by our tests."], "structure": {"cell": {"a": 5.816, "c": 7.128}, "sites": [["Ba", "1a", 0, 0, 0], ["Ba", "2d", "1/3", "2/3", 0.3363], ["Hf", "2d", "1/3", "2/3", 0.8284], ["Ti", "1b", 0, 0, 0.5], ["O", "3e", 0.5, 0, 0], ["O", "6i", 0.162, 0.838, 0.6606]], "relaxed_in": "r²SCAN", "starting_structure": "a calculated one from the Alexandria database"}, "values": {"electron_mass_mₑ": 0.93, "electron_masses_by_direction_mₑ": {"in the ab plane": 0.91, "along c": 0.97}, "electron_density_of_states_mass_mₑ": 2.8, "effective_density_of_conduction_states_at_300_K_per_cm3": 1.1e+20, "conduction_bottom_at": "Γ", "distance_to_the_next_conduction_band_eV": 0.0, "hole_mass_mₑ": 2.1, "hole_masses_by_direction_mₑ": {"in the ab plane": 2.1, "along c": 2.1}, "hole_density_of_states_mass_mₑ": 6.5, "effective_density_of_valence_states_at_300_K_per_cm3": 4.2e+20, "valence_top_at": "A", "distance_to_the_next_valence_band_eV": 0.0}, "ground_state": {"method": "r²SCAN", "program": "dft", "energy_above_hull_meV_per_atom": 5, "magnetic_order": "none"}, "notes_on_the_results": {"notes": ["Three bands meet at the conduction bottom.", "Three bands meet at the valence top."]}, "run_times": {"this_property": ["r²SCAN single point with band energies (15 atoms, 4×4×4 k-mesh, bands at 38 k-points): 17 s on 4 vCPUs (AMD EPYC).", "r²SCAN single point with band energies, 5 runs (15 atoms, 4×4×4 k-mesh): from 11 s (bands at 184 k-points) to 22 s (bands at 320 k-points) on 16 vCPUs (AMD EPYC), summing to 77 s.", "BoltzTraP2, band interpolation and Boltzmann transport (15 atoms, 10 bands, 673 irreducible k-points): 25 s on 4 vCPUs (AMD EPYC).", "Together these used 23 vCPU-minutes."]}}